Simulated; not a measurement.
{"formula": "K2CrO4", "space_group": "Pnma", "property": "a structure, formation energy and energy above competing phases from up to four learned potentials", "method": {"name": "a look by learned potentials, starting from the crystal as relaxed in r²SCAN", "program": "UPET 0.3.1; MACE 0.3.16; ASE 3.30", "run_in": "the learned potential PET-OMATPES", "as_run": ["Learned potentials relaxed the crystal again, with its symmetry kept, so the structure and all values here come from their relaxations and not from DFT's. They give no moments and no gap. This is PET-OMATPES's structure."], "in_general": "Up to four learned potentials, and not DFT, relax the crystal, its elements and its likeliest competing phases: PET-MAD 1.6 and PET-OMATPES, which learned r²SCAN, and PET-OMat and MACE-MPA-0, which learned PBE. The first that suits it gives the values. None has dispersion or tells magnetic orders apart. For nine in ten dense, nonmagnetic crystals, volume was within 1% of r²SCAN's, and energy above competing phases within 25 meV per atom. ASE relaxes each structure, and our own scripts compare their energies. A gas is taken as a solid, with a fixed correction to r²SCAN's gas in the potentials that learned that functional.", "caveats": ["In our tests against r²SCAN, PET-OMATPES's formation energies were typically 0.2 eV too low for each Cr (with a scatter of 0.15)."]}, "notes": ["potential | learned from | space group | volume (Å³ per atom) | formation energy (eV per atom) | height above the lowest mixture (meV per atom) | height above the formula's lowest other listed structure (meV per atom)", "In our tests against r²SCAN, PET-OMATPES's formation energies were typically 0.2 eV too low for each Cr (with a scatter of 0.15).", "Fixed settings of the potentials' relaxations of a crystal and its competing phases, unless a run says otherwise: BFGS moves the atoms and the cell together, in steps of up to 0.15 Å, until the forces are under 0.003 eV/Å or ten energies in a row lie within 0.04 meV per atom. It stops after 300 steps, or fewer in a cell of over 20 atoms, and has then settled only if its energy moved by under 2 meV per atom in the last fifth of those steps."], "caution": "Some of these results are doubtful; see the notes after them.", "values": {"volume_in_a_learned_potential_at_its_own_relaxed_structure_in_Å³_per_atom": 16.52, "formation_energy_in_a_learned_potential_at_its_own_relaxed_structures_in_eV_per_atom": -2.173, "energy_above_competing_phases_in_a_learned_potential_at_its_own_relaxed_structures_in_meV_per_atom": -163}, "structure": {"cell": {"a": 7.632, "b": 5.857, "c": 10.349}, "sites": [["K", "4c", 0.0125, 0.25, 0.1978], ["K", "4c", 0.3363, 0.25, 0.9157], ["Cr", "4c", 0.2713, 0.25, 0.5782], ["O", "4c", 0.1996, 0.25, 0.4282], ["O", "4c", 0.4856, 0.25, 0.581], ["O", "8d", 0.1962, 0.0214, 0.6513]], "relaxed_in": "r²SCAN", "starting_structure": "a measured one from the Crystallography Open Database"}, "notes_on_the_results": {"notes": ["Learned potentials relaxed the crystal again, with its symmetry kept, so the structure and all values here come from their relaxations and not from DFT's. They give no moments and no gap. This is PET-OMATPES's structure.", "Relaxed K₂CrO₄: space group Pnma, 28 atoms in the primitive cell, 16.52 Å³ per atom, 2.79 g/cm³", "{\"group\": \"Pnma\", \"cell\": {\"a\": 7.637, \"b\": 5.85, \"c\": 10.351}, \"sites\": [[\"K\", \"4c\", 0.0136, 0.25, 0.1968], [\"K\", \"4c\", 0.337, 0.25, 0.9148], [\"Cr\", \"4c\", 0.2703, 0.25, 0.5783], [\"O\", \"4c\", 0.1998, 0.25, 0.4273], [\"O\", \"4c\", 0.4854, 0.25, 0.5823], [\"O\", \"8d\", 0.1941, 0.0202, 0.6511]]}", "Neighbours: K1 has 9 O at 2.72 to 3.16 Å. K2 has 10 O at 2.69 to 3.23 Å [1 more O at 3.62 Å]. Cr has 4 O (1 at 1.64 and 3 at 1.65 Å) [CrO₄ tetrahedron]. O1 has 1 Cr at 1.65 Å and 5 K at 2.72 to 3.22 Å. O2 has 1 Cr at 1.64 Å and 4 K (1 at 2.69, 1 at 2.90 and 2 at 3.16 Å). O3 has 1 Cr at 1.65 Å and 5 K at 2.74 to 3.23 Å. The shortest K–Cr distance is 3.31 Å and K–K 3.82 Å.", "PET-OMATPES | r²SCAN | Pnma | 16.52 | −2.173 | −163 | 0", "PET-OMat | PBE | Pnma | 17.67 | not given | not given | 2", "MACE-MPA-0 | PBE | Pnma | 17.77 | not given | not given | 1", "Each potential's energies are on its own scale. It relaxed the elements too, and the listed phases that were likeliest to compete: 10 compounds of other formulas and 2 other structures of this formula. In PET-OMATPES the energy above these competing phases is −163 meV per atom, which is the height above the mixture. The crystal lies within 5 meV per atom of the lowest other listed structure in that potential, which counts as a tie.", "PET-MAD is left out, since it learned from calculations without spin. PET-OMat and MACE-MPA-0 learned the oxides and fluorides of Cr with a Hubbard U and the metal without, so those energies can't be compared. Given the above, the following numbers count as no result, and can be far off. PET-MAD gave a volume of 16.51 Å³ per atom, a formation energy of −2.197 eV per atom, a height of −209 meV per atom above the lowest mixture and a height of 0 meV per atom above the formula's lowest other listed structure. PET-OMat gave a formation energy of −1.394 eV per atom and a height of −144 meV per atom above the lowest mixture. MACE-MPA-0 gave a formation energy of −1.333 eV per atom and a height of −107 meV per atom above the lowest mixture.", "In PET-OMATPES, the lowest mixture is 62% K₃Cr₂O₈ (structure by analogy, space group P2_1/m) and 38% K₃CrO₄ (from Alexandria, space group Pnma), by atoms. In PET-OMat, it is 49% K₃CrO₄ (from Alexandria, space group Pnma), 45% K₂Cr₂O₇ (from the Materials Project, space group P-1) and 6% KO₂ (from the Materials Project, space group I4/mmm), by atoms. In MACE-MPA-0 and PET-MAD, it is 62% K₃Cr₂O₈ (structure by analogy, space group R-3m, relaxed from P2_1/m) and 38% K₃CrO₄ (from Alexandria, space group Pnma), by atoms. In each potential, the formula's lowest other listed structure is K₂CrO₄ (from the Materials Project, space group P2_1/c).", "Relaxing the crystal took 25 steps in PET-OMATPES (from PET-OMat's result), 23 steps in PET-OMat and 25 steps in MACE-MPA-0."]}, "run_times": {"this_calculation": ["The learned potentials MACE-MPA-0, PET-MAD, PET-OMat and PET-OMATPES, relaxation in each, 18 runs: from 19 s (3 atoms) to 2.3 min (44 atoms) on 4 vCPUs (AMD EPYC), summing to 17 min."]}}